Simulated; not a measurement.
{"formula": "Cd4TeSe3", "space_group": "Pmm2", "property": "point defect", "of": {"defect": "Cd vacancy", "site": ["Cd", "1a", 0, 0, 0]}, "method": {"name": "r²SCAN+rVV10 supercell at one k-point, searched from several starting structures in PBEsol, corrected for its size, and set against HSE06's band edges", "program": "VASP 6.6.1, with our DFT code for the band edges and the permittivity, and pydefect 0.10.1 for the correction", "known_error": "This sort of defect wasn't checked systematically, but donors' levels deeper than 0.1 eV were 0.4 eV from measured ones on average, and anion vacancies' 0.6 eV, and localised holes were up to 0.8 eV too deep; formation energies were 0.5 eV off for Schottky and Frenkel pairs, nearly all in halides, and a like calculation of neutral oxygen vacancies was 0.8 eV off."}, "notes": ["Charges from +4 to −2 were calculated, in a supercell of 48 atoms whose images lie 10.7 Å apart. There, at one mean-value k-point, away from Γ, VASP relaxed 44 defect structures with PBEsol, and then, with r²SCAN+rVV10, the best at each charge that the defect held. A relaxation stops, often at its first step in the second functional, once it is predicted to gain under 4 meV more in the first or 8 meV in the second, and that gain is counted. One that runs out of steps may have up to 50 meV left. The size correction (after Kumagai and Oba) uses a static permittivity of 10.1 to 10.2 by axis. Of three sites it is on the one that is lowest at a charge of −2, by 0.05 and 0.14 eV in PBEsol. Its other charges were started only there, and on another site its levels may differ.", "The remaining notes are on the crystal's structure and ground state.", "Without spin–orbit coupling, a narrow gap in r²SCAN+rVV10 of a compound of Sb, Te, Hg or Tl can be too wide as well as too narrow.", "With spin–orbit coupling a gap in r²SCAN+rVV10 is usually too narrow, so it needn't be nearer the real one than the gap without."], "caution": "Some of these results are doubtful; see the notes after them.", "structure": {"cell": {"a": 4.391, "b": 8.786, "c": 6.187}, "sites": [["Cd", "1a", 0, 0, 0], ["Cd", "1b", 0, 0.5, 0.038], ["Cd", "2h", 0.5, 0.2616, 0.5377], ["Te", "1c", 0.5, 0, 0.2792], ["Se", "1d", 0.5, 0.5, 0.278], ["Se", "2g", 0, 0.2585, 0.7789]], "relaxed_in": "r²SCAN+rVV10", "starting_structure": "a calculated one from the Materials Project"}, "values": {"host_band_gap_eV": 1.28, "stable_charges": [2, 0, -1, -2], "further_charges_may_be_stable": true, "transition_levels": [{"charges": "+2/0", "above_valence_band_eV": 0.13, "below_conduction_band_eV": 1.15}, {"charges": "0/-1", "above_valence_band_eV": null, "below_conduction_band_eV": null}, {"charges": "-1/-2", "above_valence_band_eV": 0.78, "below_conduction_band_eV": 0.5}], "formation_energy_with_fermi_level_at_valence_band_top_eV": {"+2": 1.7, "0": 1.96, "-1": 2.28, "-2": 3.06}, "formation_energy_with_fermi_level_in_mid_gap_eV": 1.64, "growth_for_these_energies": {"favours_the_defect": "most", "chemical_potentials_from_elements_at_0_K_eV": {"Cd": -1.03}, "in_equilibrium_with": ["the phases into which the crystal would decompose, in its place", "elemental Te", "solid CdTe from the Materials Project"]}, "opposite_growth": {"chemical_potentials_from_elements_at_0_K_eV": {"Cd": 0.0}, "in_equilibrium_with": ["the phases into which the crystal would decompose, in its place", "elemental Cd"], "adds_to_formation_energy_eV": 1.03}, "unpaired_electrons": {"+2": 0, "0": 0, "-1": 1, "-2": 0}, "capture_of_a_carrier": {"charge_before": -1, "captures": "electron", "zero_phonon_line_eV": 0.5, "relaxation_energy_eV": 0.19, "mean_phonon_energy_meV": 16, "huang_rhys_factor": 12.2, "classical_barrier_to_nonradiative_capture_eV": 0.13, "emission_peak_if_radiative_eV": 0.31, "emission_width_at_300_K_eV": 0.24}}, "ground_state": {"method": "r²SCAN+rVV10", "program": "our DFT code", "energy_above_hull_meV_per_atom": 8, "magnetic_order": "none"}, "notes_on_the_results": {"notes": ["Aligned by the mean electrostatic potential, HSE06's valence-band top lies 0.23 eV below r²SCAN+rVV10's, and its conduction-band bottom 0.23 eV above r²SCAN+rVV10's, whose gap is 0.82 eV with the supercell's settings. These values leave out spin–orbit coupling, which narrows the ground state's gap by 0.12 eV. Unless it is said below, a deep level stays put while those edges move, so its depth changes by that edge's shift.", "The level (+2/0) takes more than one electron at once, and there the charge +1 lies at most 0.13 eV higher (which is what a free hole adds to the charge of 0), so the size of any negative U isn't known. The level (0/−1) isn't settled, since if the localised hole comes out too deep, it comes out too near the valence band. The crossing (0/−2) doesn't depend on that, and lies 0.55 eV above the valence-band top. At the level (−1/−2) the hole is localised on and around one Te (one with 3 Cd neighbours), though it is at the point of spreading. Its energy is taken from the orbital that it empties, in the distorted cell with that orbital filled, since r²SCAN would spread it out, and moves with the valence-band top from r²SCAN to HSE06.", "At a charge of −2, its 2 nearest Se (at first 2.65 Å away) move about 0.25 Å inwards, and its 2 nearest Te (at first 2.79 Å away) move about 0.35 Å inwards. At a charge of 0, its 2 nearest Se (at first 2.65 Å away) move about 0.25 Å inwards, and its 2 nearest Te (at first 2.79 Å away) move about 0.65 Å inwards, and two Te have formed a bond of 2.85 Å. At a charge of +2, one Te atom nearby moves 3.3 Å, into the empty site, and then has 2 Se at 2.80 Å and 1 Te at 2.87 Å. At a charge of −1 the defect has the localised hole. 38% of its orbital is on one Te, with 30% in all on two more Te, up to 4.7 Å away. The first Te's 3 bonds to Cd, of 2.75 Å, lengthen by between 0.05 and 0.12 Å.", "These energies put the crystal 8 meV per atom above its competing phases of other formulas, which is within the functional's error, so it is taken as level with them, which narrows the chemical potentials' range or fixes them.", "At a charge of −1 the defect can capture an electron from the conduction-band bottom, which frees 0.50 eV. The atoms then move, by 3.7 amu^½ Å in mass-weighted distance, and give 0.19 eV to phonons, so the emission peaks at 0.31 eV. Of that relaxation, 0.05 eV is the correction for the cell's size, mostly for the ions' polarisation beyond it. The motion and its forces are only those within the cell. By the forces that set off that motion, the phonons' mean energy is 16 meV, and so the Huang–Rhys factor is 12. That makes the band 0.13 eV wide at half its height in the cold, and 0.24 eV at 300 K. The two states' parabolas cross 0.13 eV up, which is the classical barrier to capture without light. Any error in HSE06's gap passes into these energies. Stiff modes rule the phonons' mean energy, so the Huang–Rhys factor is a lower bound. In our tests in GaN, this method's emission peaks were 0.15 to 0.9 eV too low.", "At a charge of 0 or above, the vacancy's holes can bond the anions around it in many ways. So further starting structures brought those anions together, or moved one towards the empty site. The most promising new structures, if any, were also relaxed in r²SCAN+rVV10, and count where it finds them clearly lower. A still lower one isn't ruled out. That near the valence-band top, and at so high a charge, (+2/0) may not lie in the gap at all, given the error of the correction for the cell's size.", "These numbers aren't settled, and are only for information. Counted from the valence-band top, the runs put the level (0/−1) at 0.32 eV.", "The level (+2/0) lies inside r²SCAN's own valence band, and would leave the gap if it moved with that edge to HSE06's. The charge −1 is stable by only 0.23 eV, which is within this method's error, so it may not be stable at all. At a charge of +2 it has in effect become Te on Cd's site beside a vacancy of Te. No barrier to that change was calculated, so a plain vacancy may persist, with other levels. Only the nearest neighbours are listed, so longer bonds may be left out."]}, "run_times": {"this_property": ["Our DFT code, r²SCAN single point, 2 runs (8 atoms): 9 s (54 k-points) and 18 s (144 k-points) on 4 vCPUs (Intel Xeon 6975P-C).", "Our DFT code, r²SCAN single point with band energies, 3 runs (8 atoms): from 12 s (96 k-points, bands at 4 k-points) to 24 s (108 k-points, bands at 4 k-points) on 4 vCPUs, summing to 55 s.", "Our DFT code, HSE06 single point (8 atoms, 90 k-points): 1.7 min on 16 vCPUs (AMD EPYC).", "Our DFT code, r²SCAN DFPT Γ-point phonons, permittivity and Born charges with their ground state (8 atoms, 96 k-points, 350-point k-mesh for the density and further k-points of its own for the field's response): 2.7 min on 16 vCPUs (Intel Xeon).", "pydefect, finite-size charge corrections, 49 runs: 2 to 3 s each on 4 vCPUs, summing to 1.9 min.", "Its runs, timed or not, include those on the perfect crystal, and any on an element, but not those behind its hull of competing phases."]}}